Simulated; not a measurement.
{"formula": "La2Cu2Al", "space_group": "P4/mbm", "property": "optical response and colour of a metal", "method": {"name": "r²SCAN", "program": "dft", "known_error": "In our tests on 21 metals, its reflectance near 633 nm missed the measured one by 4 percentage points in the median, but by 19 to 28 in copper, TiN and AuAl₂, and in an earlier test by 38 in VN."}, "notes": ["The spectrum is that of independent particles, without local fields or spin–orbit coupling. The free electrons' damping isn't calculated, but taken as 0.1 eV. The transitions between bands are smeared by 0.1 eV, and their lifetimes, which would smooth peaks and dips, are left out.", "A reflectance is a flat surface's at normal incidence, and the colour is that of its mirror reflection in daylight. They and ε are means over polarisations. The film is free-standing and has that mean ε, and the sunlight is AM1.5G. The sphere is far smaller than the wavelength, and a value for a range is a mean over photon energy.", "r²SCAN puts the filled d bands of Cu too high, so any transitions from them begin too low, in a true metal by some tenths of an eV. r²SCAN misplaces the f levels of La, so the transitions from or to them are unreliable.", "The lowest plasmon is taken as the first energy at which ε₁ rises through zero with an ε₂ under 2, or under 5 if that zero is sharp. The strongest peak of energy loss can lie far higher. Over 8 eV ε₁ often grazes zero, so the plasmon can be many eV wide, and another zero could have counted. Its energy hasn't been tested against measurement."], "structure": {"cell": {"a": 7.627, "c": 3.989}, "sites": [["La", "4g", 0.1834, 0.6834, 0], ["Cu", "4h", 0.3827, 0.8827, 0.5], ["Al", "2b", 0, 0, 0.5]], "relaxed_in": "r²SCAN", "starting_structure": "a calculated one from the Alexandria database"}, "values": {"unscreened_plasma_energy_of_free_electrons_eV": 3.36, "least_unscreened_plasma_energy_over_polarisations_eV": 3.12, "polarisation_of_plasmon_and_onset": "along c", "lowest_plasmon_eV": 12.17, "interband_onset_eV": null, "reflectance_percent": {"450 nm": 54, "550 nm": 53, "633 nm": 52, "650 nm": 53}, "permittivity_at_633_nm": {"ε1": -1.8, "ε2": 16}, "interband_ε2": {"0.5 eV": 68, "0.75 eV": 61, "1 eV": 44, "1.25 eV": 29, "1.5 eV": 22, "2 eV": 16, "3 eV": 11, "5 eV": 6.0}, "plasmonic_quality_−ε1/ε2_at_633_nm": 0.11, "colour_CIELAB": {"L*": 78, "a*": -1, "b*": -1, "C*": 1}, "sunlight_absorbed_by_an_opaque_piece_percent": 40, "daylight_through_a_10_nm_film_percent": 26, "width_of_hyperbolic_range_eV": 0.0, "absorption_of_a_small_sphere_in_water_um2_per_um3": {"400 to 700 nm": 18, "700 to 1350 nm": 5.6}, "mean_interband_ε2_from_800_to_2500_nm": 43}, "ground_state": {"method": "r²SCAN", "program": "dft", "energy_above_hull_meV_per_atom": 45, "magnetic_order": "none"}, "notes_on_the_results": {"notes": ["The free electrons' plasma energy is 3.36 eV (3.1 across c and 3.8 along c). The plasmon is given for light polarised along c, where the crystal conducts best. That polarisation's ε₁ first rises through zero at 0.94 eV, but with an ε₂ of 35 that is too damped to count as a plasmon. The lowest zero that is sharp, or has little loss, is the plasmon at 12.17 eV.", "For light polarised along c, the ε₂ of the transitions between bands is already over 1 at 0.3 eV, the lowest energy that is looked at, so no onset is given. A clear window, in which it stays under 1 just above the plasmon, is looked for only where the plasmon lies under 5 eV.", "At 633 nm, depending on the polarisation, it reflects 53% across c and 51% along c, a contrast of 3 points by the unrounded values.", "The absorption of a small sphere of it in water has no strong, clear peak between 0.5 and 5 eV, but rises to 84 μm² per μm³ by 5 eV. The sphere's plasmon needs ε₁ near −3.5 and a small ε₂.", "From 3.05 eV to 3.33 eV, ε₁ is negative for one polarisation and positive for another, and that is the widest of several such stretches. But to count as hyperbolic it has to be larger in size than ε₂ in both, and no such range is 0.05 eV wide. Within that stretch it comes nearest at 3.16 eV, where ε is −4.3 + 9.6i across c and 0.81 + 12i along c.", "The remaining notes are on the crystal's structure and ground state.", "Another structure of this formula, one from Alexandria in space group Immm, lies 36 meV per atom below the crystal."]}, "run_times": {"this_property": ["r²SCAN single point with independent-particle optics (10 atoms, 252 k-points, 63-point k-mesh for the optics, 179 bands, k·p interpolation between the k-points): 95 s on 4 vCPUs (Intel Xeon)."]}}